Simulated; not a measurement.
{"fragment": "SiH3Cl", "formula": "SiH3Cl", "covered_by": "(EtCp)*, 5 in the cell, or 3.4 a nm²", "abbreviations": {"EtCp": "ethylcyclopentadienyl, C7H9"}, "face": "CoSi₂(111)", "about": "Part of a network of reactions for the thermal atomic layer deposition of CoSi2 on itself. The slab was cut from the crystal at rev-vdW-DF2's lattice (a = 5.349 Å), and is 10.7 Å thick, with its lowest 50% of atoms held and Si outermost. In rev-vdW-DF2 it had the lowest surface energy of 18 endings of 9 low-index faces that aren't polar, each in its smallest cell, at chemical potentials midway between those of the film's equilibria with its two neighbouring solids. In rev-vdW-DF2's tests of this slab with Cl, CO and an adatom, a finer k-mesh than the energies' moved an energy of adsorption by up to 0.02 eV (1.6%), a wider cell (where the site was the same) by 0.01 eV (1.2%), and more held layers by 0.09 eV (7.5%), where the percentages are of those energies' mean size.", "method": "Plane-wave PAW DFT in our DFT code. rev-vdW-DF2 made the structures and vibrations, from starts that learned potentials proposed, and r²SCAN+rVV10, optB88-vdW and RPBE are single points on those structures. optB88-vdW is close kin to rev-vdW-DF2, so their agreement shows little. RPBE has no dispersion, so it binds large fragments too weakly, to the slab and to each other. A star marks what is adsorbed. Energies are electronic, with no zero-point energy unless they say so. PET-MAD ran with D3 dispersion. The slab is Co48Si96, with its lowest 72 atoms held, in a cell of 1.49 nm² by 30 Å, with a dipole correction. Its k-mesh is 2×2 shifted for structures and 3×3 shifted for energies, which are extrapolated from a Gaussian smearing of 0.2 eV. Each energy had a search for lower electronic states. rev-vdW-DF2's also tested for a magnet, and the other methods have spin only where it found one. In a bond or a structure the slab's atoms are marked (s) and the layer's (l), and z is from the slab's highest atom under the layer alone. Atoms count as bonded within 1.22 times the sum of their covalent radii plus 0.1 Å, and hollows of different stacking aren't told apart. Wavenumbers are with the slab held still, so by the reduced mass the stretch of a bond to one of its atoms is too low, by up to about half where that atom is much the lighter. The layer is held still too, so the stretch of a heavy atom's bond to one of its light atoms can be several times too low. The layer's copies are spectators, and whatever the equation names is added to them. Every structure has that same count, which stay whole on the slab but are arranged anew, and its energy is taken against the layer alone, as its own search arranged it, which needn't be the lowest way. What is added can squeeze the spectators into the rest of a small cell, which can cost more than on a wide face at this coverage. Only a metal atom that is added, bare or in a complex, may bond to spectators, and not if one of its ligands is their like. Any other bond to one counts as another species, and so as another step. Whether such a layer would form, or last at a process's temperature, isn't tested here.", "the_layer_alone_in_rev-vdW-DF2": {"copies_by_their_bonds": {"C to 1 Co and 1 Si (×2); C to 1 Si": 1, "C to 1 Co and 1 Si; C to 1 Si (×2)": 1, "C to 1 Co; C to 1 Co and 1 Si; C to 1 Si": 1, "C to 1 Co; C to 1 Si (×2)": 1, "C to 1 Si": 1}}, "known_errors": ["Against 9 binding energies of H, O and small molecules on Ru, Rh and Ir, derived from measurements, the mean absolute error was 0.33 eV (29% of the mean size) in rev-vdW-DF2, 0.49 (43%) in r²SCAN+rVV10, 0.33 (29%) in optB88-vdW and 0.29 (25%) in RPBE. In rev-vdW-DF2, all of them were too strong. RPBE's error is mostly that of NH₃ and two alkanes, which it binds too weakly or not at all. In rev-vdW-DF2, 7 differences between them of over 0.2 eV (0.61 on average) were 25% off, and 100% had the right sign. So rev-vdW-DF2 missed our pass mark (0.2 eV and 25%, with differences under 50% off and 85% right in sign). Trends between faces are barely tested. No measured case had a halogen, a precursor or a large ligand, or was on Mo or a compound.", "That check is of clean faces. Among spectators only two values were checked, water's binding among O on Ru and CO's barrier to burning among O on Rh (with 0.44 of a layer, against the measured 0.5), and the mean absolute error was 0.18 eV (20% of the mean size) in rev-vdW-DF2, 0.33 (37%) in r²SCAN+rVV10, 0.18 (21%) in optB88-vdW and 0.27 (30%) in RPBE. These are too few for a pass.", "A lower arrangement may exist. A fragment that is no step's reactant has seldom had such a start.", "Of 161 random states and tops on covered faces, a search twice as long from another seed found one lower by over 0.1 eV for 29 (18%), by 1.12 eV at most, and only a higher one for 25. It found one for 1 of the 2 that had none.", "In 14 random cases with no spin in the narrower cells, VASP's r²SCAN+rVV10 gave the saddles' heights over their two ends within 0.008 eV of this program's on average (1.0% of their mean size), and 0.04 eV at worst."], "search": "The learned potential PET-MAD relaxed 56 starts, and then 32 changes to the lowest. The starts brought the free molecule down onto the layer or into a hole in it, or took its poses from the clean face, so a lower form may lie behind a barrier. Some were set aside, as two spectators came within bonding distance (4 starts); a spectator rose out of contact with the slab (1 start). Another learned potential relaxed the lowest again. DFT relaxed 4 of the proposed structures.", "reaction": "SiH3Cl(g) → SiH3Cl*", "its_energy_eV": {"covered": {"rev-vdW-DF2": -0.34, "r²SCAN+rVV10": -0.35, "optB88-vdW": -0.45, "RPBE": 0.19, "range": "0.64 eV, 192% of their mean size (0.11 eV without RPBE)", "signs": "differ, but only by RPBE's"}, "clean": {"rev-vdW-DF2": -0.29, "r²SCAN+rVV10": -0.29, "optB88-vdW": -0.36, "RPBE": 0.14}}, "rise_from_the_clean_face_eV": {"rev-vdW-DF2": -0.05, "r²SCAN+rVV10": -0.05, "optB88-vdW": -0.09, "RPBE": 0.05, "range": "0.14 eV, of values near zero (0.04 eV without RPBE)", "signs": "differ, but only by RPBE's"}, "in_rev-vdW-DF2": {"bonded": "it lies clear of the slab", "bonded_on_the_clean_face": "no bond to the slab", "bonds_to_the_slab_Å": "none, and the nearest contact is 4.72 Å", "own_bonds_Å": {"Si1–H2": 1.49, "Si1–H3": 1.49, "Si1–H4": 1.48, "Si1–Cl5": 2.08}, "bader_charge_e": -0.02, "bader_charges_e": {"Si1": 2.68, "H2": -0.65, "H3": -0.65, "H4": -0.64, "Cl5": -0.76}, "work_function_eV": {"the_layer_alone": 3.71, "with_it": 4.07}, "wavenumbers_cm-1": "20 31 50 95 100 183 504 669 672 887 904 916 2173 2189 2224", "to_the_nearest_spectators_Å": ["H4–H(l) 2.34", "H2–H(l) 2.55", "Si1–H(l) 3.08"], "structure_Å": "Si1 0.00 0.00 5.43; H2 1.31 -0.71 5.49; H3 0.18 1.47 5.34; H4 -0.85 -0.53 4.33; Cl5 -1.01 -0.40 7.20; H(l) -0.96 -2.84 3.96; H(l) 2.66 -2.43 4.20; H(l) -2.47 1.63 4.56"}, "notes": ["Some of the clean face's values are from a cell of another width."], "run_times": ["a search for a fragment's layers with the learned potential PET-MAD (272 atoms): 11,290 s on 16 vCPUs (AMD EPYC).", "anneals by molecular dynamics, and relaxations with a learned potential, and not DFT (224 atoms): 123 s on one shared H100.", "relaxations with a learned potential, and not DFT, 2 runs (224 to 229 atoms): 2 to 5 s each on one shared H100.", "rev-vdW-DF2 relaxation of a slab in our DFT code, 8 runs (224 to 229 atoms): 233 to 843 s each on 16 vCPUs (AMD EPYC, Intel Xeon).", "rev-vdW-DF2 single point on a slab in our DFT code, with a search for lower electronic states, 3 runs (224 to 229 atoms): 294 to 541 s each on 32 vCPUs (AMD EPYC, Intel Xeon).", "a search for a fragment's poses with the learned potential PET-MAD (149 atoms): 309 s on 16 vCPUs (Intel Xeon).", "a search for a fragment's poses among spectators with the learned potential PET-MAD (229 atoms): 1,413 s on 16 vCPUs (Intel Xeon).", "r²SCAN+rVV10 single point on a slab in our DFT code, with a search for lower electronic states, 2 runs (224 to 229 atoms): 232 to 262 s each on 32 vCPUs (AMD EPYC).", "optB88-vdW single point on a slab in our DFT code, with a search for lower electronic states, 2 runs (224 to 229 atoms): 71 to 103 s each on 32 vCPUs (AMD EPYC).", "RPBE single point on a slab in our DFT code, with a search for lower electronic states, 2 runs (224 to 229 atoms): 40 to 70 s each on 32 vCPUs (AMD EPYC, Intel Xeon).", "rev-vdW-DF2 single point on a slab in our DFT code, with a search for lower electronic states (224 atoms): 77 s on 16 vCPUs (Intel Xeon).", "rev-vdW-DF2 force constants of an adsorbate by finite differences in our DFT code (229 atoms): 2,728 s on 16 vCPUs (Intel Xeon)."]}